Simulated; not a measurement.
{"material": "Ti₃SiC₂ on ZnSe(001)", "family": "semiconductors under one contact", "design": {"semiconductor": "ZnSe", "face": "(001)", "contact": "Ti3SiC2"}, "name": "Ti₃SiC₂ on ZnSe(001)", "semiconductor": "ZnSe", "semiconductor_face": "(001)", "contact": "Ti3SiC2", "contact_structure": "MAX phase", "contact_space_group": "P6_3/mmc", "spin": "none, so any magnetic order is left out", "terminating_element": null, "segregated_element": null, "method": "Periodic cells of alternating semiconductor and contact, each with two interfaces and its own orientation of the contact, which takes the strain. The learned potential PET-MAD chose each cell's endings and arrangement. Our DFT code then relaxed all but the semiconductor's middle in r²SCAN (PAW, 480 eV). A barrier joins r²SCAN's Fermi level to the bulk's HSE06 band edges through the electrostatic potential in that middle, with spin–orbit coupling in the valence edge. It and the interface energy are means of the cell's two interfaces. The interface energy is against the bulk semiconductor and the strained contact, whose strain energy is the learned potential's, at the chemical potentials given, which are in the middle of any range that is left free, and against the pure element for any added atoms. That with no reservoir has each cell at the potentials that favour it least, of those that the two crystals allow. A relaxation has settled once its forces are under 0.12 eV/Å and the next step promises under 0.03 eV, or once they are under 0.35 eV/Å and two steps have gained under 0.03 eV.", "check_against_measurements": {"summary": "The calculated electron barriers were compared with 84 published values, for cleanly laid metals and a few silicides on 16 semiconductors, and their difference between two semiconductors under one contact was 0.42 eV off (root mean square), or 0.38 eV without two partly finished cases. Diamond, SiC, GaN and ZnO were then set aside, as their barriers had been 0.6 to 1.2 eV off in separate checks of changing the contact, and on the other eleven it was 0.30 eV off, against 0.58 eV for predicting none, with barriers that were 0.16 eV too low on average, and nearly 0.4 eV on ZnS, ZnTe and CdTe. The difference between two contacts on one III–V crystal was worse than predicting none, and so was that between two nitrides or other such compounds on Si or Ge. On Ge, counting a later comparison, six of the seven contacts that were calculated under 0.35 eV measure 0.49 to 0.60. The ordered alloys, InAs, GaSb, AlSb, AlP, BP, BAs, BeTe, CdSe, the polar faces of CdS, compound contacts on any of these but Si and Ge, hole barriers, interface energies and the effect of changing the face are unchecked.", "properties": {"electron barrier": {"bar": "missed, with an error in a change of 0.42 eV, against a bar of 0.40 and 1.50 for predicting no change, once two partly finished cases are counted", "least_change_taken_as_resolved": "0.45 eV"}}, "failed": {"a barrier's change between two contacts on one III–V crystal": "an error in a change of 0.22 eV, against a bar of 0.40 and 0.17 for predicting no change", "a barrier's change between two nitrides or other such compounds on Si or Ge": "an error in a change of 0.36 eV, against a bar of 0.40 and 0.26 for predicting no change"}}, "notes": ["every interface is clean and at 0 K; the search lets the outer 3 to 4 Å of each crystal mix, which for a reactive metal can take up most or all of the contact, as that may be only 11 Å thick", "the search is short and can miss the lowest arrangement, and the barriers have no image lowering or band bending", "the k-mesh is shifted to leave out the zone's centre, so states at a band's very edge aren't sampled; a negative barrier means that the Fermi level lies in the band, and its size is rough", "VASP supplied the band edges' small steps from the k-mesh to the true extrema, and the spin–orbit shift"], "caution": "Some of these results are doubtful; see the notes after them.", "electron_barrier_eV": 0.92, "hole_barrier_eV": 1.37, "hse06_band_gap_eV": 2.29, "interface_energy_J_per_m2": -1.18, "interface_energy_with_no_reservoir_J_per_m2": 1.37, "values_are": "means over the cells", "cells_without_a_result": 0, "barrier_standard_error_eV": 0.4, "barrier_standard_error_is": "from these cells' scatter", "chemical_potentials_against_the_elements_eV": {"Zn": -0.85, "Se": -0.85, "Ti": -0.65, "Si": -1.95, "C": -0.97}, "cells": [{"contact_face": "(0001)", "contact_strains_percent": [2.7, -4.1], "area_angstrom2": 96.3, "formula": "C48Se56Si12Ti72Zn47", "electron_barrier_eV": 0.52, "hole_barrier_eV": 1.77, "interface_energy_J_per_m2": -1.05, "rough_electron_barriers_at_the_semiconductors_upper_and_lower_faces_from_the_field_in_its_middle_eV": [0.43, 0.62], "k_mesh": [4, 4, 1], "largest_force_eV_per_angstrom": 0.037, "relaxation_settled": true, "thickest_mixed_layer_angstrom": 0.0, "contact_atoms": 132, "contact_atoms_over_3.6_angstrom_from_the_semiconductors": 86, "structure_from_the_learned_potential": {"lattice_angstrom": [[4.007, 8.015, 0.0], [-8.015, 8.015, 0.0], [-0.197, -0.777, 40.749]], "species": ["Ti", "Ti", "Ti", "Ti", "Ti", "Ti", "Ti", "Ti", "Ti", "Ti", "Ti", "Ti", "C", "C", "C", "C", "C", "C", "C", "C", "C", "C", "C", "C", "Ti", "Ti", "Ti", "Ti", "Ti", "Ti", "Ti", "Ti", "Ti", "Ti", "Ti", "Ti", "Se", "Se", "Se", "Se", "Se", "Se", "Se", "Zn", "Zn", "Zn", "Zn", "Zn", "Se", "Se", "Se", "Se", "Se", "Se", "Zn", "Zn", "Zn", "Zn", "Zn", "Zn", "Se", "Se", "Se", "Se", "Se", "Se", "Zn", "Zn", "Zn", "Zn", "Zn", "Zn", "Se", "Se", "Se", "Se", "Se", "Se", "Zn", "Zn", "Zn", "Zn", "Zn", "Zn", "Se", "Se", "Se", "Se", "Se", "Se", "Zn", "Zn", "Zn", "Zn", "Zn", "Zn", "Se", "Se", "Se", "Se", "Se", "Se", "Zn", "Zn", "Zn", "Zn", "Zn", "Zn", "Se", "Se", "Se", "Se", "Se", "Se", "Zn", "Zn", "Zn", "Zn", "Zn", "Zn", "Se", "Se", "Se", "Se", "Se", "Se", "Zn", "Zn", "Zn", "Zn", "Zn", "Zn", "Se", "Se", "Se", "Se", "Se", "Se", "Se", "Ti", "Ti", "Ti", "Ti", "Ti", "Ti", "Ti", "Ti", "Ti", "Ti", "Ti", "Ti", "C", "C", "C", "C", "C", "C", "C", "C", "C", "C", "C", "C", "Ti", "Ti", "Ti", "Ti", "Ti", "Ti", "Ti", "Ti", "Ti", "Ti", "Ti", "Ti", "C", "C", "C", "C", "C", "C", "C", "C", "C", "C", "C", "C", "Ti", "Ti", "Ti", "Ti", "Ti", "Ti", "Ti", "Ti", "Ti", "Ti", "Ti", "Ti", "Si", "Si", "Si", "Si", "Si", "Si", "Si", "Si", "Si", "Si", "Si", "Si", "Ti", "Ti", "Ti", "Ti", "Ti", "Ti", "Ti", "Ti", "Ti", "Ti", "Ti", "Ti", "C", "C", "C", "C", "C", "C", "C", "C", "C", "C", "C", "C"], "cartesian_positions_angstrom": [[-4.32, 11.819, -16.017], [-2.961, 14.495, -15.985], [2.044, 6.478, -15.978], [-2.643, 9.123, -15.967], [-1.3, 11.812, -15.97], [-5.667, 9.14, -15.974], [0.357, 9.152, -15.962], [-0.628, 1.132, -15.963], [0.693, 3.811, -15.965], [-0.991, 6.476, -15.93], [-3.96, 6.465, -15.924], [-2.301, 3.812, -15.919], [-4.403, 13.591, -14.733], [-2.776, 10.92, -14.695], [0.228, 10.915, -14.689], [-5.79, 10.948, -14.685], [1.931, 8.258, -14.67], [-4.104, 8.229, -14.63], [-5.43, 5.55, -14.626], [0.607, 5.589, -14.622], [-1.112, 8.258, -14.605], [-0.764, 2.917, -14.614], [-7.086, 8.234, -14.601], [-2.427, 5.572, -14.544], [-4.248, 10.03, -13.695], [-2.952, 12.692, -13.642], [0.443, 7.384, -13.633], [-5.523, 7.285, -13.586], [-1.251, 10.038, -13.576], [2.177, 4.667, -13.582], [3.462, 7.346, -13.572], [1.772, 9.997, -13.566], [0.739, 2.053, -13.549], [-3.894, 4.622, -13.523], [-0.798, 4.717, -13.492], [-2.555, 7.355, -13.411], [-0.709, 0.976, -11.691], [-3.06, 9.537, -11.666], [0.893, 3.762, -11.682], [-0.708, 6.618, -11.603], [-4.018, 13.68, -11.522], [0.205, 10.688, -11.531], [-4.244, 6.233, -11.512], [2.258, 5.841, -9.66], [1.983, 10.01, -9.852], [-2.258, 6.117, -9.802], [-2.112, 14.118, -9.789], [-1.764, 10.059, -9.722], [-6.095, 8.171, -8.666], [1.932, 7.962, -8.534], [-1.937, 4.049, -8.566], [-5.922, 11.83, -8.513], [-1.972, 12.073, -8.487], [-2.042, 8.056, -8.387], [-3.95, 16.032, -7.136], [-4.21, 8.044, -7.128], [0.143, 4.011, -7.112], [-3.947, 4.036, -7.082], [-4.048, 12.033, -7.024], [-0.01, 7.964, -7.012], [-0.014, 2.001, -5.697], [0.0, 5.973, -5.651], [0.01, 10.028, -5.693], [-4.006, 6.034, -5.692], [-4.011, 10.005, -5.656], [-4.003, 14.058, -5.667], [-6.011, 6.011, -4.25], [-6.011, 10.018, -4.25], [2.004, 6.011, -4.25], [-2.004, 2.004, -4.25], [-2.004, 6.011, -4.25], [-2.004, 10.018, -4.25], [-6.011, 8.014, -2.834], [-6.011, 12.022, -2.834], [2.004, 8.014, -2.834], [-2.004, 4.007, -2.834], [-2.004, 8.014, -2.834], [-2.004, 12.022, -2.834], [-4.007, 4.007, -1.417], [-4.007, 8.014, -1.417], [-4.007, 12.022, -1.417], [-8.014, 8.014, -1.417], [0.0, 4.007, -1.417], [0.0, 8.014, -1.417], [-4.007, 6.011, 0.0], [-4.007, 10.018, 0.0], [-4.007, 14.025, 0.0], [0.0, 2.004, 0.0], [0.0, 6.011, 0.0], [0.0, 10.018, 0.0], [-2.004, 2.004, 1.417], [-2.004, 6.011, 1.417], [-2.004, 10.018, 1.417], [-6.011, 6.011, 1.417], [-6.011, 10.018, 1.417], [2.004, 6.011, 1.417], [-2.004, 4.007, 2.834], [-2.004, 8.014, 2.834], [-2.004, 12.022, 2.834], [-6.011, 8.014, 2.834], [-6.011, 12.022, 2.834], [2.004, 8.014, 2.834], [-8.014, 8.014, 4.25], [0.0, 4.007, 4.25], [0.0, 8.014, 4.25], [-4.007, 4.007, 4.25], [-4.007, 8.014, 4.25], [-4.007, 12.022, 4.25], [0.01, 1.995, 5.71], [0.014, 5.993, 5.65], [0.015, 10.02, 5.643], [-4.058, 6.023, 5.703], [-4.073, 10.014, 5.697], [-3.971, 14.041, 5.695], [-2.01, 10.01, 6.968], [-2.005, 5.964, 6.996], [2.017, 6.12, 7.056], [1.99, 9.881, 7.088], [-6.036, 6.067, 7.189], [-6.049, 10.023, 7.191], [-1.92, 7.992, 8.374], [-1.973, 11.966, 8.461], [-2.047, 3.972, 8.457], [-5.972, 12.106, 8.512], [2.101, 7.988, 8.555], [-6.028, 8.059, 8.764], [-0.071, 4.27, 9.748], [-3.839, 7.933, 9.75], [0.063, 8.059, 9.763], [-3.952, 11.792, 9.844], [-0.009, 11.969, 9.863], [-6.336, 8.258, 11.274], [-0.746, 6.17, 11.39], [-3.372, 9.799, 11.379], [-4.158, 5.896, 11.423], [0.12, 10.058, 11.452], [-3.584, 13.435, 11.617], [0.79, 2.999, 11.622], [2.927, 8.241, 11.711], [-5.772, 6.533, 13.415], [-2.693, 6.541, 13.429], [-1.445, 9.323, 13.452], [-0.079, 11.917, 13.442], [-0.964, 3.927, 13.451], [0.555, 1.228, 13.5], [1.59, 9.253, 13.525], [-3.139, 11.895, 13.552], [-4.47, 9.228, 13.548], [-4.763, 14.596, 13.565], [0.292, 6.623, 13.594], [-6.051, 11.912, 13.614], [-2.604, 4.805, 14.483], [-4.277, 7.443, 14.514], [-1.622, 12.79, 14.53], [-1.271, 7.514, 14.54], [-0.961, 2.165, 14.568], [-7.294, 7.455, 14.584], [0.41, 4.82, 14.591], [-5.971, 10.144, 14.619], [0.012, 10.176, 14.604], [-2.974, 10.114, 14.622], [1.725, 7.51, 14.665], [-4.597, 12.798, 14.682], [-4.171, 5.699, 15.848], [-2.507, 3.06, 15.855], [-2.838, 8.35, 15.872], [-1.506, 11.04, 15.888], [-5.845, 8.353, 15.901], [-1.175, 5.704, 15.884], [-3.152, 13.712, 15.914], [0.154, 8.401, 15.904], [3.185, 8.384, 15.92], [0.501, 3.028, 15.92], [-4.506, 11.022, 15.947], [1.849, 5.704, 15.944], [-1.389, 9.265, 17.193], [0.281, 6.599, 17.196], [-6.059, 11.934, 17.231], [-4.387, 9.248, 17.208], [-2.719, 6.585, 17.168], [-1.052, 3.93, 17.18], [-7.388, 9.264, 17.21], [-5.712, 6.585, 17.187], [-0.045, 11.938, 17.17], [1.621, 9.28, 17.188], [-4.714, 14.611, 17.219], [-3.048, 11.931, 17.219], [-1.262, 7.488, 18.293], [0.4, 4.827, 18.31], [-5.935, 10.156, 18.332], [-4.254, 7.478, 18.294], [-2.595, 4.821, 18.277], [-0.931, 2.159, 18.299], [-7.261, 7.492, 18.318], [-1.576, 12.83, 18.297], [0.08, 10.17, 18.294], [1.742, 7.504, 18.307], [-4.594, 12.837, 18.337], [-2.922, 10.152, 18.317], [-2.774, 8.358, 20.344], [-1.148, 5.725, 20.345], [0.518, 3.069, 20.347], [-5.753, 8.366, 20.345], [-4.081, 5.715, 20.344], [-2.447, 3.082, 20.345], [3.215, 8.423, 20.347], [-3.056, 13.753, 20.345], [-1.408, 11.078, 20.344], [0.217, 8.411, 20.344], [1.863, 5.762, 20.347], [-4.428, 11.06, 20.346], [-1.263, 7.483, 22.39], [0.394, 4.825, 22.383], [-5.944, 10.157, 22.357], [-4.262, 7.48, 22.387], [-2.595, 4.815, 22.408], [-0.936, 2.154, 22.392], [-7.271, 7.491, 22.37], [-1.581, 12.83, 22.386], [0.079, 10.161, 22.39], [1.736, 7.498, 22.386], [-4.602, 12.837, 22.35], [-2.928, 10.151, 22.366], [-1.387, 9.258, 23.487], [0.277, 6.59, 23.499], [-6.067, 11.937, 23.466], [-4.396, 9.254, 23.475], [-2.72, 6.582, 23.514], [-1.054, 3.925, 23.512], [-7.4, 9.266, 23.484], [-5.717, 6.587, 23.493], [-0.042, 11.931, 23.509], [1.62, 9.268, 23.506], [-4.722, 14.61, 23.478], [-3.052, 11.934, 23.465]]}, "structure_relaxed_in_r2scan": {"lattice_angstrom": [[4.007, 8.015, 0.0], [-8.015, 8.015, 0.0], [-0.181, -0.769, 40.706]], "species": ["Ti", "Ti", "Ti", "Ti", "Ti", "Ti", "Ti", "Ti", "Ti", "Ti", "Ti", "Ti", "C", "C", "C", "C", "C", "C", "C", "C", "C", "C", "C", "C", "Ti", "Ti", "Ti", "Ti", "Ti", "Ti", "Ti", "Ti", "Ti", "Ti", "Ti", "Ti", "Se", "Se", "Se", "Se", "Se", "Se", "Se", "Zn", "Zn", "Zn", "Zn", "Zn", "Se", "Se", "Se", "Se", "Se", "Se", "Zn", "Zn", "Zn", "Zn", "Zn", "Zn", "Se", "Se", "Se", "Se", "Se", "Se", "Zn", "Zn", "Zn", "Zn", "Zn", "Zn", "Se", "Se", "Se", "Se", "Se", "Se", "Zn", "Zn", "Zn", "Zn", "Zn", "Zn", "Se", "Se", "Se", "Se", "Se", "Se", "Zn", "Zn", "Zn", "Zn", "Zn", "Zn", "Se", "Se", "Se", "Se", "Se", "Se", "Zn", "Zn", "Zn", "Zn", "Zn", "Zn", "Se", "Se", "Se", "Se", "Se", "Se", "Zn", "Zn", "Zn", "Zn", "Zn", "Zn", "Se", "Se", "Se", "Se", "Se", "Se", "Zn", "Zn", "Zn", "Zn", "Zn", "Zn", "Se", "Se", "Se", "Se", "Se", "Se", "Se", "Ti", "Ti", "Ti", "Ti", "Ti", "Ti", "Ti", "Ti", "Ti", "Ti", "Ti", "Ti", "C", "C", "C", "C", "C", "C", "C", "C", "C", "C", "C", "C", "Ti", "Ti", "Ti", "Ti", "Ti", "Ti", "Ti", "Ti", "Ti", "Ti", "Ti", "Ti", "C", "C", "C", "C", "C", "C", "C", "C", "C", "C", "C", "C", "Ti", "Ti", "Ti", "Ti", "Ti", "Ti", "Ti", "Ti", "Ti", "Ti", "Ti", "Ti", "Si", "Si", "Si", "Si", "Si", "Si", "Si", "Si", "Si", "Si", "Si", "Si", "Ti", "Ti", "Ti", "Ti", "Ti", "Ti", "Ti", "Ti", "Ti", "Ti", "Ti", "Ti", "C", "C", "C", "C", "C", "C", "C", "C", "C", "C", "C", "C"], "cartesian_positions_angstrom": [[-4.327, 11.814, -15.979], [-2.974, 14.486, -15.947], [2.039, 6.473, -15.954], [-2.652, 9.128, -15.934], [-1.306, 11.805, -15.944], [-5.672, 9.144, -15.959], [0.352, 9.145, -15.929], [-0.636, 1.13, -15.933], [0.689, 3.812, -15.937], [-0.987, 6.468, -15.911], [-3.966, 6.46, -15.904], [-2.311, 3.81, -15.91], [-4.396, 13.584, -14.688], [-2.782, 10.911, -14.672], [0.231, 10.916, -14.659], [-5.79, 10.953, -14.664], [1.93, 8.269, -14.648], [-4.108, 8.242, -14.604], [-5.43, 5.568, -14.587], [0.594, 5.584, -14.607], [-1.092, 8.251, -14.57], [-0.753, 2.909, -14.6], [-7.1, 8.234, -14.598], [-2.435, 5.576, -14.547], [-4.262, 10.038, -13.648], [-2.932, 12.667, -13.598], [0.477, 7.363, -13.589], [-5.532, 7.337, -13.554], [-1.244, 10.046, -13.556], [2.172, 4.67, -13.565], [3.46, 7.332, -13.562], [1.78, 10.01, -13.555], [0.763, 2.044, -13.543], [-3.889, 4.628, -13.519], [-0.821, 4.711, -13.499], [-2.535, 7.344, -13.436], [-0.7, 0.972, -11.69], [-3.053, 9.536, -11.654], [0.872, 3.754, -11.674], [-0.74, 6.577, -11.606], [-4.022, 13.691, -11.508], [0.23, 10.697, -11.513], [-4.266, 6.245, -11.5], [2.252, 5.837, -9.71], [1.996, 10.009, -9.874], [-2.305, 6.122, -9.824], [-2.115, 14.118, -9.812], [-1.725, 10.076, -9.756], [-6.09, 8.175, -8.652], [1.936, 7.957, -8.528], [-1.944, 4.051, -8.553], [-5.93, 11.836, -8.508], [-1.975, 12.076, -8.472], [-2.037, 8.068, -8.39], [-3.949, 16.032, -7.137], [-4.207, 8.048, -7.131], [0.138, 4.016, -7.113], [-3.947, 4.033, -7.075], [-4.058, 12.034, -7.03], [-0.01, 7.963, -7.017], [-0.012, 2.004, -5.687], [0.001, 5.975, -5.642], [0.008, 10.024, -5.68], [-4.004, 6.039, -5.682], [-4.011, 10.01, -5.65], [-4.002, 14.056, -5.659], [-6.011, 6.011, -4.25], [-6.011, 10.018, -4.25], [2.004, 6.011, -4.25], [-2.004, 2.004, -4.25], [-2.004, 6.011, -4.25], [-2.004, 10.018, -4.25], [-6.011, 8.014, -2.834], [-6.011, 12.022, -2.834], [2.004, 8.014, -2.834], [-2.004, 4.007, -2.834], [-2.004, 8.014, -2.834], [-2.004, 12.022, -2.834], [-4.007, 4.007, -1.417], [-4.007, 8.014, -1.417], [-4.007, 12.022, -1.417], [-8.014, 8.014, -1.417], [0.0, 4.007, -1.417], [0.0, 8.014, -1.417], [-4.007, 6.011, 0.0], [-4.007, 10.018, 0.0], [-4.007, 14.025, 0.0], [0.0, 2.004, 0.0], [0.0, 6.011, 0.0], [0.0, 10.018, 0.0], [-2.004, 2.004, 1.417], [-2.004, 6.011, 1.417], [-2.004, 10.018, 1.417], [-6.011, 6.011, 1.417], [-6.011, 10.018, 1.417], [2.004, 6.011, 1.417], [-2.004, 4.007, 2.834], [-2.004, 8.014, 2.834], [-2.004, 12.022, 2.834], [-6.011, 8.014, 2.834], [-6.011, 12.022, 2.834], [2.004, 8.014, 2.834], [-8.014, 8.014, 4.25], [0.0, 4.007, 4.25], [0.0, 8.014, 4.25], [-4.007, 4.007, 4.25], [-4.007, 8.014, 4.25], [-4.007, 12.022, 4.25], [0.003, 1.995, 5.695], [0.013, 5.993, 5.64], [0.008, 10.022, 5.633], [-4.057, 6.022, 5.686], [-4.073, 10.017, 5.685], [-3.971, 14.04, 5.681], [-2.015, 10.02, 6.978], [-2.007, 5.963, 6.998], [2.018, 6.114, 7.057], [1.982, 9.893, 7.09], [-6.033, 6.07, 7.188], [-6.056, 10.014, 7.188], [-1.915, 7.996, 8.361], [-1.982, 11.977, 8.465], [-2.06, 3.979, 8.462], [-5.991, 12.098, 8.502], [2.09, 7.993, 8.535], [-6.013, 8.044, 8.74], [-0.08, 4.317, 9.778], [-3.819, 7.894, 9.794], [0.064, 8.085, 9.803], [-3.97, 11.738, 9.857], [-0.025, 11.972, 9.919], [-6.44, 8.168, 11.249], [-0.746, 6.208, 11.355], [-3.365, 9.771, 11.353], [-4.205, 5.918, 11.43], [0.141, 10.062, 11.457], [-3.701, 13.35, 11.651], [0.722, 2.991, 11.632], [2.9, 8.207, 11.726], [-5.745, 6.55, 13.462], [-2.692, 6.546, 13.447], [-1.41, 9.314, 13.468], [-0.075, 11.91, 13.477], [-0.97, 3.905, 13.48], [0.573, 1.231, 13.515], [1.6, 9.252, 13.555], [-3.123, 11.897, 13.585], [-4.44, 9.256, 13.558], [-4.758, 14.603, 13.596], [0.332, 6.61, 13.572], [-6.006, 11.934, 13.564], [-2.595, 4.814, 14.494], [-4.27, 7.461, 14.523], [-1.606, 12.799, 14.548], [-1.249, 7.507, 14.522], [-0.944, 2.157, 14.583], [-7.283, 7.466, 14.595], [0.424, 4.812, 14.572], [-5.951, 10.163, 14.599], [0.028, 10.181, 14.615], [-2.956, 10.117, 14.624], [1.743, 7.513, 14.674], [-4.58, 12.808, 14.69], [-4.158, 5.698, 15.86], [-2.491, 3.048, 15.879], [-2.825, 8.358, 15.874], [-1.491, 11.042, 15.9], [-5.837, 8.363, 15.907], [-1.156, 5.704, 15.883], [-3.148, 13.715, 15.922], [0.166, 8.392, 15.903], [3.19, 8.387, 15.929], [0.519, 3.031, 15.909], [-4.501, 11.031, 15.942], [1.858, 5.703, 15.943], [-1.381, 9.264, 17.171], [0.289, 6.599, 17.177], [-6.05, 11.936, 17.207], [-4.381, 9.253, 17.186], [-2.708, 6.588, 17.146], [-1.045, 3.932, 17.164], [-7.381, 9.268, 17.189], [-5.705, 6.592, 17.17], [-0.036, 11.94, 17.16], [1.626, 9.28, 17.18], [-4.709, 14.612, 17.206], [-3.04, 11.93, 17.2], [-1.258, 7.491, 18.273], [0.408, 4.826, 18.295], [-5.928, 10.159, 18.309], [-4.247, 7.479, 18.274], [-2.589, 4.823, 18.269], [-0.923, 2.161, 18.284], [-7.257, 7.494, 18.299], [-1.574, 12.834, 18.282], [0.079, 10.172, 18.285], [1.744, 7.504, 18.291], [-4.591, 12.837, 18.318], [-2.918, 10.152, 18.3], [-2.773, 8.353, 20.335], [-1.118, 5.744, 20.334], [0.548, 3.06, 20.337], [-5.753, 8.382, 20.336], [-4.09, 5.715, 20.335], [-2.44, 3.069, 20.338], [3.225, 8.422, 20.338], [-3.064, 13.739, 20.337], [-1.433, 11.085, 20.336], [0.222, 8.394, 20.339], [1.873, 5.755, 20.34], [-4.419, 11.057, 20.338], [-1.257, 7.488, 22.397], [0.404, 4.829, 22.381], [-5.936, 10.164, 22.363], [-4.254, 7.48, 22.388], [-2.588, 4.822, 22.398], [-0.926, 2.158, 22.394], [-7.267, 7.495, 22.372], [-1.578, 12.834, 22.386], [0.081, 10.166, 22.388], [1.745, 7.498, 22.39], [-4.593, 12.84, 22.359], [-2.921, 10.155, 22.371], [-1.379, 9.262, 23.492], [0.29, 6.594, 23.504], [-6.056, 11.943, 23.471], [-4.388, 9.258, 23.48], [-2.712, 6.586, 23.518], [-1.049, 3.93, 23.508], [-7.389, 9.267, 23.488], [-5.711, 6.593, 23.498], [-0.036, 11.937, 23.507], [1.628, 9.273, 23.501], [-4.712, 14.612, 23.484], [-3.04, 11.935, 23.475]]}}, {"contact_face": "(0001)", "contact_strains_percent": [6.7, 2.6], "area_angstrom2": 80.3, "formula": "C36Se47Si9Ti54Zn38", "electron_barrier_eV": 1.32, "hole_barrier_eV": 0.97, "interface_energy_J_per_m2": -1.31, "rough_electron_barriers_at_the_semiconductors_upper_and_lower_faces_from_the_field_in_its_middle_eV": [1.03, 1.6], "k_mesh": [6, 2, 1], "largest_force_eV_per_angstrom": 0.035, "relaxation_settled": true, "thickest_mixed_layer_angstrom": 0.0, "contact_atoms": 99, "contact_atoms_over_3.6_angstrom_from_the_semiconductors": 63, "structure_from_the_learned_potential": {"lattice_angstrom": [[4.007, 4.007, 0.0], [-12.022, 8.015, 0.0], [0.063, -0.132, 39.974]], "species": ["Ti", "Ti", "Ti", "Ti", "Ti", "Ti", "Ti", "Ti", "Ti", "C", "C", "C", "C", "C", "C", "C", "C", "C", "Ti", "Ti", "Ti", "Ti", "Ti", "Ti", "Ti", "Ti", "Ti", "Se", "Se", "Se", "Se", "Se", "Se", "Zn", "Zn", "Zn", "Zn", "Se", "Se", "Se", "Se", "Se", "Zn", "Zn", "Zn", "Zn", "Zn", "Se", "Se", "Se", "Se", "Se", "Zn", "Zn", "Zn", "Zn", "Zn", "Se", "Se", "Se", "Se", "Se", "Zn", "Zn", "Zn", "Zn", "Zn", "Se", "Se", "Se", "Se", "Se", "Zn", "Zn", "Zn", "Zn", "Zn", "Se", "Se", "Se", "Se", "Se", "Zn", "Zn", "Zn", "Zn", "Zn", "Se", "Se", "Se", "Se", "Se", "Zn", "Zn", "Zn", "Zn", "Zn", "Se", "Se", "Se", "Se", "Se", "Zn", "Zn", "Zn", "Zn", "Se", "Se", "Se", "Se", "Se", "Se", "Ti", "Ti", "Ti", "Ti", "Ti", "Ti", "Ti", "Ti", "Ti", "C", "C", "C", "C", "C", "C", "C", "C", "C", "Ti", "Ti", "Ti", "Ti", "Ti", "Ti", "Ti", "Ti", "Ti", "C", "C", "C", "C", "C", "C", "C", "C", "C", "Ti", "Ti", "Ti", "Ti", "Ti", "Ti", "Ti", "Ti", "Ti", "Si", "Si", "Si", "Si", "Si", "Si", "Si", "Si", "Si", "Ti", "Ti", "Ti", "Ti", "Ti", "Ti", "Ti", "Ti", "Ti", "C", "C", "C", "C", "C", "C", "C", "C", "C"], "cartesian_positions_angstrom": [[-1.598, 4.053, -15.695], [-0.727, 7.172, -15.7], [1.526, 4.933, -15.68], [-3.824, 6.265, -15.685], [-6.958, 5.361, -15.669], [0.615, 1.826, -15.652], [-9.184, 7.612, -15.64], [-8.312, 10.711, -15.637], [-6.058, 8.496, -15.634], [-0.266, 5.398, -14.511], [-1.165, 2.282, -14.391], [-4.717, 9.809, -14.376], [-7.854, 8.946, -14.369], [-5.594, 6.701, -14.389], [-3.368, 4.479, -14.408], [-10.975, 8.057, -14.36], [1.928, 3.187, -14.349], [-2.481, 7.577, -14.374], [-2.986, 2.678, -13.477], [0.149, 3.631, -13.372], [-2.034, 5.806, -13.385], [-5.158, 4.983, -13.364], [-7.42, 7.142, -13.336], [-6.508, 10.307, -13.305], [3.348, 4.489, -13.308], [-4.244, 8.02, -13.31], [-9.621, 9.41, -13.243], [-6.949, 5.289, -11.573], [-9.132, 7.552, -11.552], [0.27, 2.026, -11.48], [-8.319, 10.723, -11.478], [-0.121, 5.695, -11.49], [-3.753, 6.026, -11.433], [-6.127, 8.68, -11.133], [-1.796, 5.843, -9.651], [-5.725, 5.89, -9.538], [1.756, 2.037, -9.362], [-6.006, 8.076, -8.7], [-1.967, 3.79, -8.551], [1.968, 4.195, -8.527], [-10.13, 7.89, -8.468], [-1.869, 7.873, -8.349], [-8.135, 8.066, -7.156], [0.013, 4.001, -7.121], [-4.016, 8.05, -7.128], [3.913, 4.024, -7.072], [-3.785, 3.975, -6.997], [-0.008, 2.019, -5.629], [-8.007, 6.034, -5.714], [-8.01, 10.002, -5.66], [0.003, 5.985, -5.616], [-4.017, 6.043, -5.685], [-6.011, 10.018, -4.25], [-2.004, 6.011, -4.25], [-6.011, 6.011, -4.25], [2.004, 2.004, -4.25], [-2.004, 2.004, -4.25], [-10.018, 8.014, -2.834], [-2.004, 8.014, -2.834], [-6.011, 8.014, -2.834], [2.004, 4.007, -2.834], [-2.004, 4.007, -2.834], [-4.007, 8.014, -1.417], [0.0, 4.007, -1.417], [-4.007, 4.007, -1.417], [-8.014, 8.014, -1.417], [0.0, 0.0, -1.417], [-8.014, 6.011, 0.0], [0.0, 6.011, 0.0], [-4.007, 6.011, 0.0], [-8.014, 10.018, 0.0], [0.0, 2.004, 0.0], [-2.004, 6.011, 1.417], [2.004, 2.004, 1.417], [-2.004, 2.004, 1.417], [-6.011, 6.011, 1.417], [-6.011, 10.018, 1.417], [-2.004, 8.014, 2.834], [2.004, 4.007, 2.834], [-2.004, 4.007, 2.834], [-6.011, 8.014, 2.834], [-10.018, 8.014, 2.834], [0.0, 4.007, 4.25], [-8.014, 8.014, 4.25], [0.0, 0.0, 4.25], [-4.007, 4.007, 4.25], [-4.007, 8.014, 4.25], [0.004, 6.016, 5.7], [-7.997, 10.005, 5.656], [-0.002, 2.007, 5.67], [-4.009, 6.01, 5.674], [-8.045, 6.012, 5.659], [-6.035, 6.043, 7.014], [-6.026, 10.016, 7.081], [2.02, 2.097, 7.062], [-2.007, 5.855, 7.107], [-1.977, 2.006, 7.173], [-2.133, 8.038, 8.403], [-9.995, 8.018, 8.468], [1.934, 3.992, 8.516], [-6.061, 7.997, 8.542], [-1.874, 3.995, 8.663], [-4.031, 3.936, 9.491], [3.954, 4.002, 9.736], [-4.042, 8.065, 9.874], [-8.074, 8.04, 9.91], [-7.968, 10.033, 11.43], [-8.344, 6.004, 11.456], [-3.977, 6.233, 11.547], [0.68, 1.622, 11.567], [-0.726, 7.055, 11.666], [1.486, 4.824, 11.677], [3.346, 4.417, 13.375], [-9.562, 9.273, 13.411], [0.312, 3.44, 13.41], [-2.044, 5.816, 13.44], [-6.398, 10.123, 13.453], [-5.032, 4.83, 13.464], [-2.982, 2.484, 13.469], [-4.241, 7.943, 13.494], [-7.349, 7.0, 13.569], [-10.868, 7.885, 14.429], [2.027, 2.99, 14.446], [-3.324, 4.382, 14.471], [-7.755, 8.812, 14.473], [-2.463, 7.515, 14.486], [-1.108, 2.124, 14.457], [-5.552, 6.615, 14.507], [-0.256, 5.231, 14.477], [-4.645, 9.716, 14.569], [-1.553, 3.911, 15.707], [-8.216, 10.589, 15.732], [0.672, 1.655, 15.739], [-9.117, 7.492, 15.766], [-6.874, 5.251, 15.79], [-5.989, 8.383, 15.783], [-3.783, 6.154, 15.789], [1.569, 4.781, 15.753], [-0.677, 7.033, 15.78], [-7.338, 7.038, 17.038], [-4.217, 7.924, 17.049], [-9.569, 9.254, 17.004], [-6.452, 10.152, 17.02], [0.231, 3.45, 16.989], [3.346, 4.345, 16.991], [-1.996, 5.692, 17.02], [-2.89, 2.564, 16.998], [-5.106, 4.803, 17.04], [-4.671, 9.714, 18.087], [-5.563, 6.593, 18.1], [-10.907, 7.914, 18.068], [-7.792, 8.815, 18.076], [-1.105, 2.121, 18.051], [2.008, 3.008, 18.059], [-3.32, 4.345, 18.077], [-0.212, 5.228, 18.06], [-2.439, 7.473, 18.106], [-9.114, 7.506, 20.045], [-6.015, 8.418, 20.046], [0.704, 1.687, 20.028], [-8.203, 10.604, 20.037], [-1.5, 3.896, 20.018], [1.599, 4.806, 20.02], [-3.771, 6.148, 20.033], [-0.607, 7.014, 20.023], [-6.905, 5.3, 20.042], [-4.68, 9.705, 22.005], [-5.568, 6.592, 21.989], [-10.904, 7.909, 22.01], [-7.789, 8.807, 22.014], [-1.097, 2.12, 21.98], [2.016, 3.012, 21.99], [-3.324, 4.351, 21.962], [-0.201, 5.24, 21.971], [-2.442, 7.476, 21.959], [-7.343, 7.025, 23.072], [-4.22, 7.917, 23.049], [-9.569, 9.251, 23.075], [-6.455, 10.142, 23.081], [0.241, 3.455, 23.038], [3.353, 4.349, 23.059], [-1.994, 5.694, 23.014], [-2.877, 2.574, 23.021], [-5.113, 4.804, 23.028]]}, "structure_relaxed_in_r2scan": {"lattice_angstrom": [[4.007, 4.007, 0.0], [-12.022, 8.015, 0.0], [0.059, -0.119, 40.051]], "species": ["Ti", "Ti", "Ti", "Ti", "Ti", "Ti", "Ti", "Ti", "Ti", "C", "C", "C", "C", "C", "C", "C", "C", "C", "Ti", "Ti", "Ti", "Ti", "Ti", "Ti", "Ti", "Ti", "Ti", "Se", "Se", "Se", "Se", "Se", "Se", "Zn", "Zn", "Zn", "Zn", "Se", "Se", "Se", "Se", "Se", "Zn", "Zn", "Zn", "Zn", "Zn", "Se", "Se", "Se", "Se", "Se", "Zn", "Zn", "Zn", "Zn", "Zn", "Se", "Se", "Se", "Se", "Se", "Zn", "Zn", "Zn", "Zn", "Zn", "Se", "Se", "Se", "Se", "Se", "Zn", "Zn", "Zn", "Zn", "Zn", "Se", "Se", "Se", "Se", "Se", "Zn", "Zn", "Zn", "Zn", "Zn", "Se", "Se", "Se", "Se", "Se", "Zn", "Zn", "Zn", "Zn", "Zn", "Se", "Se", "Se", "Se", "Se", "Zn", "Zn", "Zn", "Zn", "Se", "Se", "Se", "Se", "Se", "Se", "Ti", "Ti", "Ti", "Ti", "Ti", "Ti", "Ti", "Ti", "Ti", "C", "C", "C", "C", "C", "C", "C", "C", "C", "Ti", "Ti", "Ti", "Ti", "Ti", "Ti", "Ti", "Ti", "Ti", "C", "C", "C", "C", "C", "C", "C", "C", "C", "Ti", "Ti", "Ti", "Ti", "Ti", "Ti", "Ti", "Ti", "Ti", "Si", "Si", "Si", "Si", "Si", "Si", "Si", "Si", "Si", "Ti", "Ti", "Ti", "Ti", "Ti", "Ti", "Ti", "Ti", "Ti", "C", "C", "C", "C", "C", "C", "C", "C", "C"], "cartesian_positions_angstrom": [[-1.595, 4.054, -15.689], [-0.723, 7.174, -15.696], [1.526, 4.931, -15.677], [-3.827, 6.274, -15.681], [-6.961, 5.381, -15.669], [0.629, 1.814, -15.667], [-9.178, 7.614, -15.653], [-8.294, 10.718, -15.651], [-6.06, 8.501, -15.64], [-0.251, 5.413, -14.498], [-1.148, 2.279, -14.403], [-4.714, 9.825, -14.39], [-7.851, 8.954, -14.38], [-5.597, 6.703, -14.384], [-3.373, 4.482, -14.4], [-10.97, 8.058, -14.374], [1.936, 3.18, -14.363], [-2.488, 7.589, -14.376], [-2.972, 2.683, -13.459], [0.15, 3.611, -13.382], [-2.032, 5.804, -13.389], [-5.172, 4.997, -13.364], [-7.434, 7.142, -13.343], [-6.502, 10.312, -13.318], [3.363, 4.484, -13.324], [-4.248, 8.025, -13.325], [-9.592, 9.412, -13.272], [-6.956, 5.293, -11.581], [-9.129, 7.556, -11.558], [0.26, 2.029, -11.491], [-8.324, 10.74, -11.497], [-0.143, 5.682, -11.513], [-3.746, 6.015, -11.45], [-6.138, 8.727, -11.104], [-1.789, 5.835, -9.64], [-5.736, 5.89, -9.543], [1.741, 2.033, -9.35], [-6.016, 8.08, -8.688], [-1.969, 3.774, -8.549], [1.959, 4.203, -8.531], [-10.136, 7.883, -8.462], [-1.871, 7.873, -8.346], [-8.163, 8.062, -7.123], [0.009, 3.997, -7.115], [-4.016, 8.044, -7.11], [3.897, 4.025, -7.067], [-3.777, 3.973, -6.986], [-0.008, 2.017, -5.631], [-8.006, 6.031, -5.707], [-8.01, 10.009, -5.658], [0.003, 5.98, -5.62], [-4.016, 6.039, -5.682], [-6.011, 10.018, -4.25], [-2.004, 6.011, -4.25], [-6.011, 6.011, -4.25], [2.004, 2.004, -4.25], [-2.004, 2.004, -4.25], [-10.018, 8.014, -2.834], [-2.004, 8.014, -2.834], [-6.011, 8.014, -2.834], [2.004, 4.007, -2.834], [-2.004, 4.007, -2.834], [-4.007, 8.014, -1.417], [0.0, 4.007, -1.417], [-4.007, 4.007, -1.417], [-8.014, 8.014, -1.417], [0.0, 0.0, -1.417], [-8.014, 6.011, 0.0], [0.0, 6.011, 0.0], [-4.007, 6.011, 0.0], [-8.014, 10.018, 0.0], [0.0, 2.004, 0.0], [-2.004, 6.011, 1.417], [2.004, 2.004, 1.417], [-2.004, 2.004, 1.417], [-6.011, 6.011, 1.417], [-6.011, 10.018, 1.417], [-2.004, 8.014, 2.834], [2.004, 4.007, 2.834], [-2.004, 4.007, 2.834], [-6.011, 8.014, 2.834], [-10.018, 8.014, 2.834], [0.0, 4.007, 4.25], [-8.014, 8.014, 4.25], [0.0, 0.0, 4.25], [-4.007, 4.007, 4.25], [-4.007, 8.014, 4.25], [0.014, 6.014, 5.699], [-7.995, 10.004, 5.656], [-0.001, 2.006, 5.667], [-4.006, 6.008, 5.672], [-8.044, 6.012, 5.657], [-6.031, 6.039, 7.002], [-6.024, 10.02, 7.077], [2.019, 2.105, 7.048], [-2.002, 5.828, 7.087], [-1.968, 2.001, 7.168], [-2.13, 8.026, 8.387], [-9.996, 8.02, 8.471], [1.938, 3.989, 8.514], [-6.051, 7.992, 8.536], [-1.858, 3.986, 8.662], [-4.026, 3.915, 9.476], [3.956, 3.966, 9.754], [-4.033, 8.07, 9.87], [-8.068, 8.032, 9.909], [-7.952, 10.005, 11.424], [-8.306, 5.994, 11.457], [-3.989, 6.254, 11.557], [0.686, 1.623, 11.578], [-0.728, 7.054, 11.654], [1.49, 4.823, 11.671], [3.348, 4.453, 13.391], [-9.571, 9.291, 13.421], [0.32, 3.452, 13.42], [-2.046, 5.822, 13.432], [-6.409, 10.127, 13.457], [-5.031, 4.837, 13.45], [-2.983, 2.483, 13.46], [-4.253, 7.959, 13.482], [-7.334, 7.035, 13.536], [-10.873, 7.908, 14.425], [2.023, 3.014, 14.448], [-3.331, 4.395, 14.443], [-7.755, 8.838, 14.468], [-2.458, 7.515, 14.46], [-1.105, 2.141, 14.448], [-5.546, 6.629, 14.488], [-0.234, 5.252, 14.469], [-4.628, 9.747, 14.544], [-1.551, 3.924, 15.697], [-8.221, 10.619, 15.732], [0.68, 1.686, 15.739], [-9.114, 7.504, 15.751], [-6.874, 5.27, 15.769], [-5.987, 8.4, 15.768], [-3.771, 6.166, 15.767], [1.57, 4.806, 15.745], [-0.661, 7.043, 15.758], [-7.335, 7.054, 17.028], [-4.218, 7.938, 17.024], [-9.567, 9.269, 16.991], [-6.446, 10.164, 17.014], [0.231, 3.473, 16.987], [3.35, 4.369, 16.985], [-1.992, 5.708, 17.0], [-2.89, 2.584, 16.995], [-5.106, 4.82, 17.01], [-4.667, 9.723, 18.074], [-5.548, 6.6, 18.072], [-10.9, 7.938, 18.056], [-7.785, 8.834, 18.059], [-1.1, 2.144, 18.04], [2.014, 3.036, 18.048], [-3.322, 4.371, 18.052], [-0.213, 5.253, 18.05], [-2.428, 7.494, 18.071], [-9.104, 7.527, 20.074], [-6.004, 8.366, 20.073], [0.711, 1.677, 20.06], [-8.26, 10.61, 20.066], [-1.572, 3.906, 20.056], [1.594, 4.829, 20.055], [-3.768, 6.173, 20.065], [-0.632, 7.036, 20.058], [-6.904, 5.259, 20.071], [-4.674, 9.721, 22.071], [-5.558, 6.603, 22.066], [-10.899, 7.932, 22.068], [-7.782, 8.827, 22.078], [-1.098, 2.14, 22.057], [2.015, 3.032, 22.067], [-3.333, 4.38, 22.052], [-0.212, 5.254, 22.044], [-2.44, 7.496, 22.052], [-7.341, 7.043, 23.134], [-4.225, 7.935, 23.129], [-9.568, 9.268, 23.141], [-6.451, 10.159, 23.137], [0.233, 3.477, 23.109], [3.35, 4.368, 23.131], [-1.998, 5.706, 23.106], [-2.879, 2.591, 23.094], [-5.113, 4.819, 23.118]]}}], "notes_on_the_results": {"notes": ["in cells 1 and 2 the two interfaces together are rich in the semiconductor's anions, as the search could choose among a face's endings and add atoms; a real contact with fewer to draw on could have another barrier", "a negative interface energy may mean that the two crystals gain by reacting, or may come from where a free chemical potential was put in its range. The barrier is that of the arrangements found, and another search could give a different one", "the search could add or remove atoms at the chemical potentials given, as if from a reservoir, and the interface energy includes what that gained; had the two crystals been their only source, with pure elements left over, the same cells would give 1.37 J/m², or less if those elements reacted in turn", "the calculated gap is 0.2 to 0.4 eV narrower than the measured one"]}, "run_times": ["structure search with the learned potential PET-MAD, 3 runs (184 to 374 atoms): 1,235 to 1,444 s each on 16 vCPUs (AMD EPYC, Intel Xeon).", "r²SCAN relaxation in our DFT code (235 atoms): 359 s on 60 vCPUs (Intel Xeon).", "r²SCAN single point in our DFT code (235 atoms): 1,836 s on 60 vCPUs (Intel Xeon).", "r²SCAN relaxation in our DFT code (184 atoms): 618 s on 16 vCPUs (AMD EPYC).", "r²SCAN single point in our DFT code (184 atoms): 308 s on 60 vCPUs (Intel Xeon)."]}